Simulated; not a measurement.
{"formula": "K3Ce3ThSe8", "space_group": "R-3m", "property": "band gap", "method": {"name": "HSE06, without phonons or spin–orbit coupling", "program": "dft", "known_error": "We have no test on such magnets, and in our tests on 44 magnetic insulators of 3d metals HSE06 missed the measured gap by 0.7 eV on average."}, "notes": ["Spin–orbit coupling, which is left out, splits a partly filled f shell, and may change this gap markedly.", "The remaining notes are on the crystal's structure and ground state.", "r²SCAN leaves the 4f electron of trivalent Ce at the Fermi level, which can make an insulator a metal. A partly filled 4f shell has several states in r²SCAN, and a calculation can end in one that is up to 0.1 eV per atom above the lowest.", "r²SCAN+rVV10 can choose the wrong magnetic order, or give one to a crystal that really has none."], "caution": "Some of these results are doubtful; see the notes after them.", "values": {"band_gap_eV": 3.02, "gap_type": "direct", "valence_top_at": "Γ", "conduction_bottom_at": "Γ", "least_direct_gap_eV": 3.02, "band_gap_with_spin_orbit_eV": null}, "structure": {"cell": {"a": 8.694, "c": 22.773}, "sites": [["K", "9d", 0.5, 0, 0.5], ["Ce", "9e", 0.5, 0, 0], ["Th", "3a", 0, 0, 0], ["Se", "6c", 0, 0, 0.2624], ["Se", "18h", 0.1631, 0.8369, 0.0695]], "relaxed_in": "r²SCAN+rVV10", "starting_structure": "a calculated one from the Alexandria database"}, "ground_state": {"method": "r²SCAN+rVV10", "program": "dft", "energy_above_hull_meV_per_atom": 24, "band_gap_eV": 0.96, "band_gap_with_spin_orbit_eV": 0.89, "magnetic_order": "ferrimagnetic", "kind_of_order_is_decided_in_this_method": false}, "notes_on_the_results": {"notes": ["Both edges belong to the majority spin.", "HSE06's result is from a start with the d or f orbitals filled another way.", "From the usual start a spin shrank or turned over, and the run ended within 1 meV per atom of it, with no atom moved.", "HSE06 with spin–orbit coupling isn't set up here for magnets. The change that the coupling makes in r²SCAN+rVV10 would leave a gap of 2.95 eV, but what it does to this partly filled shell there needn't hold in HSE06.", "The remaining notes are on the crystal's structure and ground state.", "The magnetic order is undecided, since the lowest states are too close to rank with confidence.", "A run with spin–orbit coupling can settle in several states, so it was started both afresh and from the saved density of a run without the coupling. The start from the density gives the values with the coupling, since it ended 20 meV per Ce atom below the fresh start, which had a gap of 0.88 eV. These starts can't rule out a still lower state. Each run that read the density was on the DFT code, and its time includes a repeat of the run that saved it."]}, "run_times": {"this_property": ["HSE06 single point with band energies, 2 runs (15 atoms, 16 k-points, bands at 3 k-points, spin-polarised): 7.8 to 15 min each on 16 vCPUs (Intel Xeon).", "PBEsol+U single point, with its SCF unconverged (15 atoms, 9 k-points, spin-polarised): 2.3 min on 4 vCPUs (Intel Xeon).", "PBEsol+U single point, 2 runs (15 atoms, 9 k-points, spin-polarised): 51 s to 19 min each on 4 vCPUs (Intel Xeon).", "PBEsol+U search for the lowest filling of the orbitals (15 atoms, 9 k-points, spin-polarised, light settings): 2.4 min on 4 vCPUs (Intel Xeon).", "Together these used 7.7 vCPU-hours."]}}